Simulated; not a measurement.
{"material": "amorphous Ti₈₄Si₉Nb₇ oxide", "nominal_atomic_percent": {"Nb": 2.31, "O": 67.05, "Si": 2.97, "Ti": 27.68}, "how_its_cells_were_made": "The learned potential PET-MAD-S 1.6 cooled 6 melts of about 99 atoms (starting temperature 2800 to 3300 K) at 61 to 72 K/ps, with its pressure corrected to DFT's, to 45% of their starting temperature, and then to 300 K in a few ps. VASP, in r²SCAN+rVV10 without spin, then relaxed each glass's atoms and volume at 0 K. Springs kept the hot anions from pairing. So fast a quench leaves more disorder than a real glass has, and the composition may really crystallise or unmix.", "cell": "Number 3 of 6. One cell's values scatter about the glass's.", "atoms_in_the_cell": {"Nb": 2, "O": 65, "Si": 3, "Ti": 27}, "structure": {"method": "A learned potential's quench, last relaxed in r²SCAN+rVV10 by our DFT code.", "cubic_cell_side_angstrom": 10.362, "positions_angstrom": {"Nb": [[6.02, 5.21, 6.29], [2.44, 7.96, 6.97]], "O": [[6.49, 5.58, 2.02], [9.62, 7.83, 2.34], [7.83, 7.04, 0.08], [9.08, 2.39, 4.49], [6.15, 1.3, 2.48], [9.24, 5.42, 8.5], [9.5, 9.76, 6.41], [0.11, 5.7, 0.22], [0.45, 0.36, 8.83], [9.22, 5.37, 2.31], [2.44, 2.56, 7.34], [8.66, 3.25, 0.31], [2.18, 4.98, 8.83], [1.09, 8.21, 5.58], [4.35, 7.19, 2.2], [2.51, 9.64, 7.98], [0.96, 2.92, 10.29], [4.43, 6.27, 9.98], [5.83, 2.61, 8.07], [4.29, 7.86, 7.53], [7.83, 9.96, 1.16], [7.55, 4.12, 6.55], [7.65, 3.2, 2.65], [5.62, 2.13, 5.21], [0.28, 1.7, 6.15], [6.29, 2.19, 0.25], [6.53, 4.68, 9.58], [4.48, 0.73, 9.68], [8.04, 0.37, 8.87], [3.42, 8.71, 5.46], [6.16, 4.67, 4.37], [0.99, 7.67, 8.56], [8.61, 8.13, 8.25], [2.37, 5.05, 1.61], [9.42, 4.73, 4.75], [6.85, 7.82, 2.96], [2.15, 6.13, 6.35], [1.12, 5.9, 3.74], [4.23, 3.5, 10.1], [0.24, 10.19, 3.74], [5.64, 6.89, 5.23], [2.92, 1.58, 1.51], [9.77, 8.79, 10.34], [0.46, 4.49, 6.62], [4.38, 4.64, 6.88], [6.49, 6.45, 7.66], [4.32, 3.28, 2.86], [3.76, 5.53, 3.99], [1.01, 10.26, 1.01], [8.01, 10.24, 3.77], [0.81, 3.19, 2.71], [9.55, 1.34, 1.79], [4.91, 9.78, 1.58], [6.03, 8.64, 9.45], [8.05, 1.44, 6.44], [3.14, 8.93, 10.12], [5.23, 10.29, 7.15], [5.44, 9.66, 4.37], [9.49, 2.8, 8.13], [1.66, 7.64, 1.22], [2.7, 9.38, 2.98], [2.23, 3.42, 5.02], [9.23, 7.05, 5.93], [2.52, 0.8, 5.2], [7.15, 8.78, 6.2]], "Si": [[5.75, 3.28, 9.53], [8.63, 8.38, 6.64], [1.87, 2.07, 5.9]], "Ti": [[9.87, 3.95, 9.63], [1.93, 9.58, 4.52], [7.93, 6.67, 1.92], [7.82, 1.88, 1.37], [0.38, 6.06, 5.45], [3.36, 8.49, 1.58], [9.22, 3.41, 6.19], [6.18, 6.48, 9.43], [5.33, 8.67, 5.94], [9.5, 0.96, 7.82], [1.29, 9.3, 9.64], [1.12, 1.87, 1.35], [4.64, 1.21, 1.07], [3.2, 4.98, 10.32], [9.26, 0.54, 4.82], [4.37, 9.56, 8.76], [5.43, 6.31, 3.37], [7.8, 9.2, 9.74], [6.24, 1.46, 6.76], [2.47, 4.39, 7.15], [5.9, 2.94, 3.61], [9.45, 3.73, 3.2], [0.66, 6.36, 1.96], [9.75, 9.64, 1.77], [9.76, 6.87, 9.29], [2.75, 4.29, 3.38], [6.38, 9.68, 2.9]]}}, "density": {"method": "The volume that VASP's r²SCAN+rVV10 gave after the learned potential's quench.", "known_error": "It was 4% from the measured density (root mean square) in 45 oxide glasses and dense films.", "g_per_cm3": 3.88}, "thermal_conductivity": {"method": "Calculated by the harmonic theory of Allen and Feldman, in r²SCAN+rVV10 without spin, by our plane-wave PAW DFT code. That relaxed the cell's atoms again at its volume, to 0.003 eV/Å, and found its force constants by perturbation theory, at 500 eV and Γ. They were interpolated to 4×4×4 wavevectors, with the long-ranged forces of the Born charges. A mode's diffusivity sums its couplings to the others by the heat flux, and we gave that sum's delta function a Gaussian's standard deviation of 1.3 meV, which is four spacings of the lower half of the modes. The modes have Bose–Einstein statistics, and the structure is frozen at every temperature. Anharmonicity, the long free paths of sound waves, any electrons' heat and a film's interfaces are left out.", "known_error": "It usually reads low, and it failed its check on films. For about 55 bulk oxide glasses at room temperature, it gave a median 0.8 of the measured value, and 0.65 to 1.1 for eight in ten. About a quarter of those were measured as diffusivities, which we multiplied by our own heat capacities. For 19 oxide and nitride films the median was 0.8 too, but that range was 0.5 to 1.6, and it predicted the changes between one laboratory's films no better than assuming none. In–Zn and In–Ga–Zn oxides read 0.45 to 0.75, and no oxide of Hf or Zr could be checked. Other temperatures are nearly unchecked, and the cold values can be much lower still, as Si₃N₄'s was at 100 K.", "at_300_k_w_per_m_k": 1.21, "along_x_y_and_z_at_300_k_w_per_m_k": [1.24, 1.19, 1.19], "by_temperature_w_per_m_k": {"100 K": 0.542, "150 K": 0.796, "200 K": 0.979, "250 K": 1.11, "300 K": 1.21, "400 K": 1.33, "500 K": 1.4, "600 K": 1.44}}, "dielectric_response": {"method": "Perturbation theory in r²SCAN+rVV10 by our DFT code, on a shifted 2×2×2 mesh, with the ions' part from the harmonic modes at Γ. One soft mode can dominate that part in a cell.", "known_error": "These weren't themselves checked against measurements. In 356 oxide cells both constants were a median 2% above those of a method in VASP, whose static constant erred by about 25% against measured oxides. That one was 1.6 to 1.8 times too high for five of nine films with much La or Zr, and only 0.4 to 0.6 of the four highest measured constants, those of Nb₂O₅, SrTa₂O₆, LaLuO₃ and a bismuth borate.", "electronic_dielectric_constant": 5.25, "static_dielectric_constant": 26.0, "mean_born_charges_e": {"Nb": 6.27, "O": -2.57, "Si": 4.17, "Ti": 5.27}}, "run_times": ["r²SCAN+rVV10 relaxation, perturbation theory with a field and Allen–Feldman sums in our DFT code (97 atoms): 425 s on 16 vCPUs (AMD EPYC)."]}